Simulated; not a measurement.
{"formula": "La5Cu5O13", "space_group": "P4/m", "property": "electric field gradients and quadrupole couplings", "method": {"name": "r²SCAN", "program": "dft", "known_error": "In our tests on 74 crystals, none a known magnet or with a U, 83 quadrupole couplings lay typically 10% from the measured ones, but small ones can be far off, and in four salts with nearly degenerate d orbitals Fe's Mössbauer splittings were mostly 1.6 to 3 times too large."}, "notes": ["The gradients are for atoms at rest. Vzz is the tensor's principal value of largest size. A coupling is the size of eQVzz/h, for the isotope's tabulated quadrupole moment Q (Stone, IAEA, INDC(NDS)-0833, 2021). A site's number counts its element's sites in the structure's order.", "The gradients are those of the magnetic state, whose order, uneven filling of the orbitals or slight distortion can give a site a gradient or an asymmetry that the structure's symmetry forbids. Where it makes a site's atoms differ, the largest is given. An NQR line leaves out the hyperfine field of that order, which would split it.", "The remaining notes are on the crystal's structure and ground state.", "Without a U, r²SCAN can turn an insulating oxide or halide with moments into a metal.", "r²SCAN can give a metal moments that are too large, or that the real one lacks, and can choose the wrong order."], "structure": {"cell": {"a": 8.507, "c": 3.868}, "sites": [["La", "1a", 0, 0, 0], ["La", "4j", 0.2219, 0.3661, 0], ["Cu", "1d", 0.5, 0.5, 0.5], ["Cu", "4k", 0.0793, 0.6692, 0.5], ["O", "1c", 0.5, 0.5, 0], ["O", "4j", 0.0778, 0.6733, 0], ["O", "4k", 0.1055, 0.2085, 0.5], ["O", "4k", 0.2674, 0.5493, 0.5]], "relaxed_in": "r²SCAN", "starting_structure": "a calculated one from the Materials Project"}, "values": {"sites": {"La1": {"Vzz_1e21_V_per_m2": -4.68, "asymmetry": 0.0, "isotope": "139La", "quadrupole_coupling_size_MHz": 23.3, "highest_NQR_line_MHz": 5.0}, "La2": {"Vzz_1e21_V_per_m2": 12.1, "asymmetry": 0.17, "isotope": "139La", "quadrupole_coupling_size_MHz": 60.4, "highest_NQR_line_MHz": 12.9}, "Cu1": {"Vzz_1e21_V_per_m2": 6.33, "asymmetry": 0.0, "Vzz_axis": "along c (towards a neighbouring O)", "isotope": "63Cu", "quadrupole_coupling_size_MHz": 33.7, "highest_NQR_line_MHz": 16.8}, "Cu2": {"Vzz_1e21_V_per_m2": -5.25, "asymmetry": 0.22, "Vzz_axis": "at right angles to c", "isotope": "63Cu", "quadrupole_coupling_size_MHz": 27.9, "highest_NQR_line_MHz": 14.1}, "O1": {"Vzz_1e21_V_per_m2": 9.97, "asymmetry": 0.0, "isotope": "17O", "quadrupole_coupling_size_MHz": 6.17, "highest_NQR_line_MHz": 1.85}, "O2": {"Vzz_1e21_V_per_m2": 9.97, "asymmetry": 0.31, "isotope": "17O", "quadrupole_coupling_size_MHz": 6.17, "highest_NQR_line_MHz": 1.82}, "O3": {"Vzz_1e21_V_per_m2": 6.71, "asymmetry": 0.09, "isotope": "17O", "quadrupole_coupling_size_MHz": 4.15, "highest_NQR_line_MHz": 1.24}, "O4": {"Vzz_1e21_V_per_m2": 9.22, "asymmetry": 0.22, "isotope": "17O", "quadrupole_coupling_size_MHz": 5.71, "highest_NQR_line_MHz": 1.7}}}, "ground_state": {"method": "r²SCAN", "program": "dft", "energy_above_hull_meV_per_atom": 18, "magnetic_order": "antiferromagnetic"}, "notes_on_the_results": {"notes": ["By Löwdin's projections, Cu1's d orbitals hold 9.21 electrons, and dxy + dx²−y² − (dxz + dyz)/2 − dz² is +0.21, with z along the axis of Vzz; Cu2's d orbitals hold 9.31 electrons, and dxy + dx²−y² − (dxz + dyz)/2 − dz² is −0.44, with z along the axis of Vzz. These counts move charge from anions to cations, so they compare only between sites with like neighbours, and to about 0.03 electron. A positive imbalance makes Vzz more positive, but uneven p orbitals, which aren't counted, often outweigh it.", "At La1, La2, O1, O2, O3 and O4, a coarser mesh of k-points may change the gradient by up to a quarter, or by 0.04 × 10²¹ V/m² where it is small.", "The remaining notes are on the crystal's structure and ground state.", "The crystal's relaxation began in space group P2/m with 23 atoms in the primitive cell, and ended within 0.03 Å of the higher symmetry of space group P4/m."]}, "run_times": {"this_property": ["r²SCAN single point with electric field gradients, 2 runs (46 atoms, spin-polarised): 88 s (96 k-points) and 2.3 min (180 k-points) on 16 vCPUs (AMD EPYC).", "r²SCAN single point (46 atoms, 160 k-points, spin-polarised): 3.0 min on 16 vCPUs (AMD EPYC).", "Together these used 1.8 vCPU-hours."]}}